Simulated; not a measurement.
{"formula": "MnSc3Se6", "space_group": "R-3", "property": "effective masses", "method": {"name": "r²SCAN without spin–orbit coupling or phonons, as the bare bands' conductivity masses, averaged over each edge's carriers at 300 K", "program": "The DFT code and BoltzTraP2 26.3.1", "known_error": "We have no test on magnets or on bands as narrow as its holes', whose masses depend strongly on the functional, and whose real carriers often hop as small polarons."}, "notes": ["A carrier's mass is the harmonic mean over directions.", "The distance to the next band is the least at one k-point, among the states within 0.1 eV of the edge.", "A density-of-states mass is that of one band with both spins which would hold as many carriers.", "The moments are held in their order, which a real crystal may have lost at 300 K. Another order, even of nearly the same energy, can halve or double a heavy mass.", "Coordinates of k are in the reciprocal axes of the conventional cell.", "The remaining notes are on the crystal's structure and ground state.", "r²SCAN can choose the wrong magnetic order, or give one to a crystal that really has none."], "caution": "Some of these results are doubtful; see the notes after them.", "structure": {"cell": {"a": 11.079, "c": 13.514}, "sites": [["Mn", "3a", 0, 0, 0], ["Mn", "3b", 0, 0, 0.5], ["Sc", "18f", 0.0579, 0.274, 0.206], ["Se", "18f", 0.0118, 0.2105, 0.3965], ["Se", "18f", 0.0352, 0.1893, 0.8804]], "relaxed_in": "r²SCAN", "starting_structure": "a calculated one from the Alexandria database"}, "values": {"electron_mass_mₑ": 1.7, "electron_masses_by_direction_mₑ": {"in the ab plane": 1.5, "along c": 2.1}, "electron_density_of_states_mass_mₑ": 3.8, "effective_density_of_conduction_states_at_300_K_per_cm3": 1.8e+20, "conduction_bottom_at": "zone-boundary point k = (0.5, 0, 0.5)", "distance_to_the_next_conduction_band_of_its_spin_eV": 0.0, "distance_to_the_conduction_bottom_of_the_other_spin_eV": 1.18, "hole_mass_mₑ": 3.2, "hole_masses_by_direction_mₑ": {"in the ab plane": 3.3, "along c": 2.9}, "hole_density_of_states_mass_mₑ": 4.8, "effective_density_of_valence_states_at_300_K_per_cm3": 2.6e+20, "valence_top_at": "near k = (0.52, −0.18, 0.02)", "distance_to_the_next_valence_band_of_its_spin_eV": 0.03, "distance_to_the_valence_top_of_the_other_spin_eV": 0.25}, "ground_state": {"method": "r²SCAN", "program": "dft", "energy_above_hull_meV_per_atom": 109, "magnetic_order": "ferromagnetic"}, "notes_on_the_results": {"notes": ["HSE06 puts the valence top at Γ, so the holes' masses may differ from these.", "The gap of these bands, 0.22 eV, is well under HSE06's, 0.50, but HSE06 can overstate the gaps of such compounds, so either may be the nearer.", "The real crystal may be a metal, without these band edges.", "The remaining notes are on the crystal's structure and ground state.", "Calculated moments can open a gap as narrow as this crystal's in one that is really a metal, as r²SCAN's do in TaSe₂, though a real gap may also be wider."]}, "run_times": {"this_property": ["r²SCAN single point with band energies, 7 runs (20 atoms, 128 k-points, spin-polarised): from 34 s (bands at 1 k-point) to 4.6 min (bands at 320 k-points) on 16 vCPUs, summing to 17 min.", "BoltzTraP2, band interpolation and Boltzmann transport (20 atoms, 8 bands, 588 irreducible k-points): 13 s on 4 vCPUs (Intel Xeon).", "Together these used 4.5 vCPU-hours."]}}